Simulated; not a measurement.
{"formula": "Ag2MnF6", "space_group": "P4_2/mnm", "property": "magnetic ground state among collinear orders", "method": {"name": "r²SCAN+U (U = 1.7 eV on Mn)", "program": "dft", "known_error": "On oxides and halides with a U in our tests, it told rightly whether a magnet has a net moment or is an antiferromagnet in 158 of 184, missed measured ordered moments by 0.3 μB on average, and gave an order to 10 of 11 that really have none. Its competing phases and elements may have used one too. Put on one zero, their energies agreed within 0.13 meV per atom in nine of ten, but about one magnetic run in fifty ended in another state."}, "notes": ["The moments are spins alone, and a site's is that within a sphere whose radius is about 0.4 of its atom's shortest bond.", "In our tests on five chlorides and bromides, the gap in r²SCAN with a U was up to 1.5 eV too narrow. We have tested no fluoride, whose gap may be several eV too narrow."], "caution": "Some of these results are doubtful; see the notes after them.", "structure": {"cell": {"a": 5.097, "c": 10.117}, "sites": [["Ag", "4e", 0, 0, 0.3409], ["Mn", "2a", 0, 0, 0], ["F", "4f", 0.2529, 0.2529, 0], ["F", "8j", 0.3241, 0.3241, 0.369]], "relaxed_in": "r²SCAN+U (U = 1.7 eV on Mn)", "starting_structure": "a calculated one from the Alexandria database"}, "values": {"magnetic_order": "ferromagnetic", "kind_of_order_is_decided_in_this_method": true, "net_moment_μB_per_formula_unit": 3.0, "magnetisation_T": 0.27, "site_moments_μB": {"Ag": -0.04, "Mn": 2.64}, "list_of_orders": [{"order": "parallel spins", "energy_meV_per_magnetic_atom": 0}, {"order": "spins opposed in none of the Mn–Mn pairs at 5.10 Å and half at 6.21 Å", "energy_meV_per_magnetic_atom": 1.4}, {"order": "spins opposed in half of the Mn–Mn pairs at 5.10 Å and 1/4 at 6.21 Å", "energy_meV_per_magnetic_atom": 1.4}, {"order": "spins opposed in half of the Mn–Mn pairs at 5.10 Å and half at 6.21 Å", "energy_meV_per_magnetic_atom": 1.6}, {"order": "spins opposed in all of the Mn–Mn pairs at 5.10 Å and half at 6.21 Å", "energy_meV_per_magnetic_atom": 4.1}]}, "ground_state": {"method": "r²SCAN+U", "program": "dft", "energy_above_hull_meV_per_atom": 0}, "notes_on_the_results": {"notes": ["By their coarse meshes of k-points, the list's energies can be several meV off.", "This is the lowest state found from seven collinear starts. The list's distances and energies, per Mn, are from rougher runs with fewer k-points, on the structure relaxed from parallel spins. With the full k-points, and relaxed only where that promised a gain, the best other state of short period (spins opposed in none of the pairs at 5.10 Å and all at 6.21 Å) lies 2.8 meV per Mn higher. An order that turns over less often, as with two layers up and two down, lies closer to parallel spins, at +1.4 meV per Mn with the full k-points, but isn't counted as the best other state. At least one more order whose period is longer than the shortest in its direction lies closer too, and isn't counted either. The list leaves out further states, from +2.8 up."]}}